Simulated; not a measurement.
{"formula": "Ta3Nb3Ru2", "space_group": "Immm", "property": "electric field gradients and quadrupole couplings", "method": {"name": "r²SCAN", "program": "dft", "known_error": "In our tests on 74 crystals, 83 quadrupole couplings of various elements lay typically 10% from the measured ones, and within 25% four times in five, though small ones can be far off."}, "notes": ["The gradients are for atoms at rest. Vzz is the tensor's principal value of largest size. A coupling is the size of eQVzz/h, for the isotope's tabulated quadrupole moment Q (Stone, IAEA, INDC(NDS)-0833, 2021). A site's number counts its element's sites in the structure's order.", "Spin–orbit coupling is left out, which can move the gradients at and beside Ta. In our tests it moved some heavy elements' by next to nothing, and Bi's in Bi₂Se₃ by over half."], "caution": "Some of these results are doubtful; see the notes after them.", "values": {"sites": {"Ta1": {"Vzz_1e21_V_per_m2": 22.6, "asymmetry": 0.13, "isotope": "181Ta", "quadrupole_coupling_size_MHz": 1730, "highest_NQR_line_MHz": 370}, "Ta2": {"Vzz_1e21_V_per_m2": -1.76, "asymmetry": 0.64, "isotope": "181Ta", "quadrupole_coupling_size_MHz": 135, "highest_NQR_line_MHz": 27.6}, "Nb1": {"Vzz_1e21_V_per_m2": 9.09, "asymmetry": 0.13, "Vzz_axis": "along c", "isotope": "93Nb", "quadrupole_coupling_size_MHz": 70.4, "highest_NQR_line_MHz": 11.7}, "Nb2": {"Vzz_1e21_V_per_m2": -0.67, "asymmetry": 0.55, "Vzz_axis": "along a", "isotope": "93Nb", "quadrupole_coupling_size_MHz": 5.19, "highest_NQR_line_MHz": 0.844}, "Ru": {"Vzz_1e21_V_per_m2": -6.8, "asymmetry": 0.01, "isotope": "101Ru", "quadrupole_coupling_size_MHz": 75.7, "highest_NQR_line_MHz": 22.7}}}, "structure": {"cell": {"a": 4.544, "b": 4.543, "c": 13.048}, "sites": [["Ta", "2a", 0, 0, 0], ["Ta", "4j", 0.5, 0, 0.3709], ["Nb", "2c", 0.5, 0.5, 0], ["Nb", "4j", 0.5, 0, 0.1276], ["Ru", "4i", 0, 0, 0.2498]], "relaxed_in": "r²SCAN", "starting_structure": "a calculated one from the Alexandria database"}, "ground_state": {"method": "r²SCAN", "program": "dft", "energy_above_hull_meV_per_atom": 30, "magnetic_order": "none"}, "notes_on_the_results": {"notes": ["At Nb2, a coarser mesh of k-points changes the gradient by 6%.", "By Löwdin's projections, Nb1's d orbitals hold 4.41 electrons, and dxy + dx²−y² − (dxz + dyz)/2 − dz² is +0.02, with z along the axis of Vzz; Nb2's d orbitals hold 4.25 electrons, and dxy + dx²−y² − (dxz + dyz)/2 − dz² is −0.02, with z along the axis of Vzz. These counts move charge from anions to cations, so they compare only between sites with like neighbours, and to about 0.03 electron. A positive imbalance makes Vzz more positive, but uneven p orbitals, which aren't counted, often outweigh it.", "At Ta1, Ta2 and Ru, a coarser mesh of k-points may change the gradient by up to a quarter, or by 0.04 × 10²¹ V/m² where it is small."]}, "run_times": {"this_property": ["r²SCAN single point with electric field gradients, 2 runs (8 atoms): 15 s (1,536 k-points) and 21 s (3,087 k-points) on 16 vCPUs (AMD EPYC).", "r²SCAN single point (8 atoms, 768 k-points): 32 s on 16 vCPUs (AMD EPYC).", "Together these used 18 vCPU-minutes."]}}